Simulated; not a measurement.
{"series": "Reduction of W(VI) with n × fluoride, at a net charge of −2, to W(V), with no proton", "what_changes": "the number of ligands, n", "about": "These values are gathered from the members' own records, and the series may have further members that aren't given here. A pair of members is compared in the methods that have both. The methods disagree on it if two put it in opposite orders, each by more than any stated margin, and it's otherwise too close to tell if one is within that margin. Signs are counted likewise. A percentage is null where the mean size is within the margin. Agreement between methods doesn't show that they're right.", "quantities": [{"quantity": "standard potential against the hydrogen electrode, in V, with 12 outer waters", "methods_and_checks": ["Single points in def2-TZVPD and SMD water, with any CCSD(T) in a local approximation (DLPNO) and near its basis limit, on B3LYP-D4's structures and vibrations of the lowest forms that a learned potential proposed, at 25 °C. Any CCSD(T) has ωB97M-V's outer waters. All methods share their arrangements, which scatter by about 6 kJ/mol a solute, so small differences between members may be chance. Against 76 potentials that were measured, or follow from measured constants, ωB97M-V's values with 12 outer waters were 0.20 V off on average (34% of their mean size), with a mean error of +0.12. The other methods' average misses were: PBE0-D3(BJ) 0.19, r²SCAN-D4 0.31, CCSD(T) 0.08 (on 12). Between like-charged cases that differ only in the ion or the ligand, the 104 changes were off by 35% of their measured mean size, and 96% of the 83 of 0.2 V or more had the right sign. Within one oxidation state, the 46 changes were off by 14% of their measured mean size, and 100% of the 35 of 0.2 V or more had the right sign. The check of ωB97M-V, whose marks were 0.3 V, 50% and 85%, was passed."], "members": [{"member": "n = 1", "note": "[WO₃F(OH)]²⁻ + H₂O + e⁻ ⇌ [WO₂F(OH)₃]³⁻.", "ωB97M-V": -1.54, "PBE0-D3(BJ)": -1.63, "r²SCAN-D4": -1.79}, {"member": "n = 2", "note": "[WO₂F₂(OH)₂]²⁻ + e⁻ ⇌ [WO₂F₂(OH)₂]³⁻. Its record lists a doubt.", "ωB97M-V": -1.52, "PBE0-D3(BJ)": -1.49, "r²SCAN-D4": -1.71}, {"member": "n = 3", "note": "[WO₂F₃(OH)]²⁻ + e⁻ ⇌ [WO₂F₃(OH)]³⁻. Its record lists a doubt.", "ωB97M-V": -1.24, "PBE0-D3(BJ)": -1.35, "r²SCAN-D4": -1.51}, {"member": "n = 4", "note": "[WO₂F₄]²⁻ + e⁻ ⇌ [WO₂F₄]³⁻.", "ωB97M-V": -1.23, "PBE0-D3(BJ)": -1.28, "r²SCAN-D4": -1.47}, {"member": "n = 5", "note": "[WOF₅(OH)]²⁻ + e⁻ ⇌ [WOF₅(OH)]³⁻.", "ωB97M-V": -1.13, "PBE0-D3(BJ)": -1.14, "r²SCAN-D4": -1.42}], "agreement": {"margin": 0.05, "all methods": {"on_each_member's_sign": {"agree": 5, "disagree": 0}, "on_each_pair's_order": {"agree": 7, "disagree": 0, "too_close_to_tell": 3}}, "PBE0-D3(BJ) against ωB97M-V": {"on_each_member's_sign": {"agree": 5, "disagree": 0}, "on_each_pair's_order": {"agree": 8, "disagree": 0, "too_close_to_tell": 2}, "mean_difference": -0.046, "mean_absolute_difference_as_percent_of_the_mean_size": 4.4, "mean_absolute_difference_in_changes_between_members_as_percent_of_their_mean_size": 32.4}, "r²SCAN-D4 against ωB97M-V": {"on_each_member's_sign": {"agree": 5, "disagree": 0}, "on_each_pair's_order": {"agree": 7, "disagree": 0, "too_close_to_tell": 3}, "mean_difference": -0.248, "mean_absolute_difference_as_percent_of_the_mean_size": 18.6, "mean_absolute_difference_in_changes_between_members_as_percent_of_their_mean_size": 20.7}}}, {"quantity": "standard potential against the hydrogen electrode, in V, with no outer waters", "methods_and_checks": ["Single points in def2-TZVPD and SMD water, with any CCSD(T) in a local approximation (DLPNO) and near its basis limit, on B3LYP-D4's structures and vibrations of the lowest forms that a learned potential proposed, at 25 °C. Each species' form was chosen by ωB97M-V, allowing for outer waters, and so needn't be its lowest without them, or in another method. Against 76 potentials that were measured, or follow from measured constants, ωB97M-V's values with no outer waters were 0.47 V off on average (83% of their mean size), with a mean error of +0.43. The other methods' average misses were: PBE0-D3(BJ) 0.36, r²SCAN-D4 0.27, LC-ωPBE-D3(BJ) 0.44, CCSD(T) 0.29 (on 12). Between like-charged cases that differ only in the ion or the ligand, the 104 changes were off by 29% of their measured mean size, and 99% of the 83 of 0.2 V or more had the right sign. Within one oxidation state, the 46 changes were off by 18% of their measured mean size, and 100% of the 35 of 0.2 V or more had the right sign. The check of ωB97M-V, whose marks were 0.3 V, 50% and 85%, was missed."], "members": [{"member": "n = 1", "note": "[WO₃F(OH)]²⁻ + H₂O + e⁻ ⇌ [WO₂F(OH)₃]³⁻.", "ωB97M-V": -2.19, "PBE0-D3(BJ)": -2.56, "r²SCAN-D4": -2.68, "LC-ωPBE-D3(BJ)": -2.34}, {"member": "n = 2", "note": "[WO₂F₂(OH)₂]²⁻ + e⁻ ⇌ [WO₂F₂(OH)₂]³⁻. Its record lists a doubt.", "ωB97M-V": -2.07, "PBE0-D3(BJ)": -2.34, "r²SCAN-D4": -2.55, "LC-ωPBE-D3(BJ)": -2.19}, {"member": "n = 3", "note": "[WO₂F₃(OH)]²⁻ + e⁻ ⇌ [WO₂F₃(OH)]³⁻. Its record lists a doubt.", "ωB97M-V": -1.96, "PBE0-D3(BJ)": -2.23, "r²SCAN-D4": -2.44, "LC-ωPBE-D3(BJ)": -2.09}, {"member": "n = 4", "note": "[WO₂F₄]²⁻ + e⁻ ⇌ [WO₂F₄]³⁻.", "ωB97M-V": -1.89, "PBE0-D3(BJ)": -2.16, "r²SCAN-D4": -2.37, "LC-ωPBE-D3(BJ)": -2.01}, {"member": "n = 5", "note": "[WOF₅(OH)]²⁻ + e⁻ ⇌ [WOF₅(OH)]³⁻.", "ωB97M-V": -1.79, "PBE0-D3(BJ)": -2.08, "r²SCAN-D4": -2.32, "LC-ωPBE-D3(BJ)": -1.91}], "agreement": {"margin": 0.05, "all methods": {"on_each_member's_sign": {"agree": 5, "disagree": 0}, "on_each_pair's_order": {"agree": 9, "disagree": 0, "too_close_to_tell": 1}}, "PBE0-D3(BJ) against ωB97M-V": {"on_each_member's_sign": {"agree": 5, "disagree": 0}, "on_each_pair's_order": {"agree": 10, "disagree": 0}, "mean_difference": -0.294, "mean_absolute_difference_as_percent_of_the_mean_size": 14.8, "mean_absolute_difference_in_changes_between_members_as_percent_of_their_mean_size": 22.4}, "r²SCAN-D4 against ωB97M-V": {"on_each_member's_sign": {"agree": 5, "disagree": 0}, "on_each_pair's_order": {"agree": 9, "disagree": 0, "too_close_to_tell": 1}, "mean_difference": -0.492, "mean_absolute_difference_as_percent_of_the_mean_size": 24.8, "mean_absolute_difference_in_changes_between_members_as_percent_of_their_mean_size": 11.2}, "LC-ωPBE-D3(BJ) against ωB97M-V": {"on_each_member's_sign": {"agree": 5, "disagree": 0}, "on_each_pair's_order": {"agree": 10, "disagree": 0}, "mean_difference": -0.128, "mean_absolute_difference_as_percent_of_the_mean_size": 6.5, "mean_absolute_difference_in_changes_between_members_as_percent_of_their_mean_size": 7.1}}}]}